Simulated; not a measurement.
{"formula": "Mg2Au6Zn", "space_group": "P4_2/mnm", "property": "band gap", "method": {"name": "HSE06, without phonons or spin–orbit coupling", "program": "dft", "known_error": "In our tests HSE06 closed several narrow gaps, of up to 0.3 eV, and an optical one of 0.75 eV. A zero can also be false where the real crystal has a lower symmetry."}, "values": {"band_gap_eV": 0.0, "band_gap_with_spin_orbit_eV": null}, "structure": {"cell": {"a": 8.486, "c": 4.225}, "sites": [["Mg", "4f", 0.3076, 0.3076, 0], ["Au", "4g", 0.3647, 0.6353, 0], ["Au", "8i", 0.0189, 0.674, 0], ["Zn", "2a", 0, 0, 0]], "relaxed_in": "r²SCAN", "starting_structure": "a calculated one from the Alexandria database"}, "ground_state": {"method": "r²SCAN", "program": "dft", "energy_above_hull_meV_per_atom": 5, "band_gap_eV": 0.0, "band_gap_with_spin_orbit_eV": 0.0, "magnetic_order": "none"}, "notes_on_the_results": {"notes": ["HSE06 with spin–orbit coupling wasn't run, since so plain a metal would have no gap with it either."]}, "run_times": {"this_property": ["HSE06 single point with band energies (18 atoms, 64 k-points, bands at 5 k-points): 2.3 min on 16 vCPUs (Intel Xeon)."]}}